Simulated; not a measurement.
{"formula": "Ca2Pt4AgGa3", "space_group": "P-4m2", "property": "orbital make-up of the electronic states", "method": {"name": "r²SCAN, with Löwdin's projections of the states", "program": "our DFT code", "known_error": "In our tests on 61 crystals, our DFT code and VASP agreed within 0.05 eV on a centre and 1 point on a share nine times in ten, but another choice of orbitals often changes a share by 10 to 60% of itself, and typically moves a centre by 0.1 eV, or by 0.3 for an early metal's d and 0.7 for a metal's p."}, "notes": ["Our DFT code projects the states on free atoms' orbitals, made orthogonal by Löwdin's method, and our own script averages over energy, so counts and shares are approximate.", "A shell's centre is the mean energy of the middle 80% of its filled states, over all its element's atoms, and its marks are the means around their 10% and 90% points. Its count includes its share of the bonds, so a formally empty shell has one too.", "Energies are from the Fermi level, and states are counted down to −12 eV, or −17 for Ga 4s and Ga 4p. A shell may have gaps between its marks, so its centre is a mean and needn't be a level. Weight in a distant band can pull a mark far out, and the centre too.", "Densities of states are of both spins, and are converged to about 5%, except beside narrow peaks and in dips. Those at the Fermi level are averaged over about 0.1 eV, so beside a steep edge they take in its tail.", "The rest of the states lies in shells that aren't named, such as most elements' outer s, or in no orbital, as between the atoms. Most metals' empty p shells aren't projected on, so their neighbours' counts and shares take in part of that weight.", "The empty d shell of Ca is projected on for the shares, and not for the counts.", "The d shell of Ca is wide enough to take in part of the neighbours' states, so its weight at the Fermi level can be too high.", "These states are calculated without spin–orbit coupling, which would split Pt 5d."], "structure": {"cell": {"a": 4.102, "c": 11.22}, "sites": [["Ca", "2g", 0, 0.5, 0.2527], ["Pt", "1a", 0, 0, 0], ["Pt", "1b", 0.5, 0.5, 0], ["Pt", "2g", 0, 0.5, 0.6535], ["Ag", "1c", 0.5, 0.5, 0.5], ["Ga", "1d", 0, 0, 0.5], ["Ga", "2g", 0, 0.5, 0.8701]], "relaxed_in": "r²SCAN", "starting_structure": "a calculated one from the Alexandria database"}, "values": {"filled_shells": {"Pt 5d": {"electrons_per_atom": 9.1, "centre_eV": -3.42, "lower_mark_eV": -5.4, "upper_mark_eV": -2.0}, "Ag 4d": {"electrons_per_atom": 9.8, "centre_eV": -5.0, "lower_mark_eV": -5.8, "upper_mark_eV": -2.6}, "Ga 4s": {"electrons_per_atom": 1.4, "centre_eV": -6.79, "lower_mark_eV": -8.9, "upper_mark_eV": -1.4}, "Ga 4p": {"electrons_per_atom": 2.4, "centre_eV": -3.52, "lower_mark_eV": -6.1, "upper_mark_eV": -0.6}}, "states_at_the_fermi_level_per_eV_per_atom": 0.35, "mean_states_per_eV_per_atom_in_ranges_from_the_fermi_level": {"−1.5 to 0 eV": 0.31, "−0.3 to 0 eV": 0.38, "0 to 0.3 eV": 0.34, "0 to 1.5 eV": 0.42}, "shares_at_the_fermi_level_percent": {"Ga 4p": 36, "Pt 5d": 24, "Ca 3d": 14, "Ga 4s": 8, "Ag 4d": 2, "the rest": 16}, "states_at_the_fermi_level_per_eV_per_atom_of_its_element": {"Ca 3d": 0.25, "Pt 5d": 0.21, "Ag 4d": 0.075, "Ga 4s": 0.095, "Ga 4p": 0.41}}, "ground_state": {"method": "r²SCAN", "program": "our DFT code", "energy_above_hull_meV_per_atom": 53, "magnetic_order": "none"}, "notes_on_the_results": {"notes": ["Within 1.5 eV of the Fermi level the density of states, per eV and atom and averaged over about 0.1 eV, is highest (0.49) at +0.95 eV. Within 1.5 eV of the Fermi level it is lowest (0.22) at −0.85 eV."]}, "run_times": {"this_property": ["Our DFT code, r²SCAN single point with density of states, 2 runs (10 atoms, 324 k-points, 1,536-point k-mesh for the density of states): 40 to 41 s each on 16 vCPUs (AMD EPYC).", "Of these, the runs added for the analysis of the shells (methods run: r²SCAN) used 11 vCPU-minutes.", "Of these, the runs added for the analysis of the Fermi level (methods run: r²SCAN) used 11 vCPU-minutes.", "A calculation may also rest on runs that weren't added for it."]}}